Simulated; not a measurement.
{"reaction": "ZnH(iBu) → ZnH + iBu", "what": "Loss of iBu from hydrido(isobutyl)zinc as a radical, in the gas", "ligands": {"iBu": "isobutyl"}, "about": "Each species is calculated as one uncharged molecule in vacuum, in its lowest form found, whatever its form in a real solid, liquid or vapour. Molecules are chosen to fill series, and some have never been made.", "series": ["Loss of iBu from MH(iBu) as a radical, in the gas", "Loss of X from ZnHX as a radical, in the gas", "Loss of iBu from Zn(iBu)Z as a radical, in the gas"], "method": {"program": "The DFT code, in Gaussian basis sets, with all electrons and scalar relativity (X2C).", "structures": "Shapes, conformers and spins were searched with the learned potential OrbMol-v2. The lowest few of each spin were then relaxed in PBE0-D3(BJ), which also gave the harmonic vibrations. That used x2c-TZVPPall on C and H, and the energies' basis on other atoms.", "energies": "Single points on those structures, each with a search for lower electronic states, in x2c-TZVPPall (quadruple zeta from K on) with added diffuse functions, and with no counterpoise correction. Open shells are unrestricted, and so is a singlet where that lowers it. Each species has the spin that is lowest in ωB97M-V, which is the main method. ωB97M(2) is a double hybrid.", "CCSD(T)": "On restricted Hartree–Fock orbitals, in x2c-TZVPPall, plus MP2's change on going to x2c-QZVPPall with added diffuse functions. Hf to Hg instead have cc-pwCVTZ-PP and cc-pwCVQZ-PP, with core potentials. The valence is correlated, with any shells just under it, and the rest is frozen. It isn't extrapolated to a complete basis.", "thermal_terms": "An ideal gas at 1 bar, of rigid rotors with PBE0-D3(BJ)'s unscaled harmonic vibrations. The entropy of modes under about 100 cm⁻¹ is damped by Grimme's formula. Only one conformer counts, so entropies and free energies of floppy molecules are rough. All the methods share these terms, and the spin–orbit shift.", "charges_and_bond_orders": "Intrinsic charges and spin populations come from the DFT code's own form of intrinsic atomic orbitals, and bond orders are Wiberg–Mayer indices in similar orbitals.", "spin_orbit_coupling": "Only degenerate radicals' first-order lowering is counted, from their PBE0 orbitals, or for a free atom from the DFT code's built-in PBE atom."}, "check_against_measurements": "Bonds like this one missed the check: ωB97M-V puts the first bonds of ZnEt2, CdMe2 and HgMe2 15 to 26% over their measured values, and CCSD(T) is high too. On 36 measured main-group bond enthalpies (nearly all to H, halogens or alkyls, and none of them to Ga or In), ωB97M-V is off by a mean of 10 kJ/mol (3.1%), and passes the marks that were set beforehand.", "check_of_the_search": "Of 139 random reactions that were searched again, with 2.5 times the effort and other random starts, 0 of 263 species and 2 of 32 saddles came out over 4 kJ/mol lower. The largest fall in a barrier was 41 kJ/mol (13%). The reaction enthalpies moved by a mean of 0.1 kJ/mol (0.04%). That leaves out 1 whose repeat hadn't ended.", "products_less_reactants": {"enthalpy_at_298_K_kJ_per_mol": {"ωB97M-V": 291.8, "PBE0-D3(BJ)": 277.0, "r²SCAN-D4": 268.6, "ωB97M(2)": 299.3, "CCSD(T)": 311.2}, "agreement": "The 5 values agree on its sign. They span 43 kJ/mol, or 15% of ωB97M-V's.", "its_parts_kJ_per_mol": {"ωB97M-V electronic energy": 304.9, "spin–orbit shift": 0.0, "PBE0-D3(BJ) zero-point energy": -18.2, "heating to 298 K": 5.1}, "PBE0-D3(BJ)_entropy_at_298_K_J_per_mol_K": 166, "ωB97M-V_Gibbs_energy_at_1_bar_kJ_per_mol": {"298 K": 242, "500 K": 208, "700 K": 173}, "D3(BJ)_dispersion's_part_of_PBE0's_value_kJ_per_mol": 8.1}, "the_broken_bond_in_PBE0-D3(BJ)": {"ligand": "iBu", "distances_Å": {"Zn–C": 1.944}, "bond_order": 0.5, "relaxed_force_constant_N_per_m": 214, "ligand's_intrinsic_charge_e": -0.56, "ligand's_Bader_charge_e": -0.39, "electronic_energy_to_part_the_unrelaxed_fragments_kJ_per_mol": 329, "their_relaxation_afterwards_kJ_per_mol": {"the rest": -2, "the ligand": -37}}, "ceilings_on_the_rate": {"method": "A rough ceiling, as no path was searched: the equilibrium constant, times the rate at which the two products would rejoin if every collision of hard spheres 5 Å across did so, and at most kT/h. A barrier to rejoining, a change of spin or the need to line up makes the real rate lower, perhaps by powers of ten. It's the forward rate alone, in the high-pressure limit, so a small molecule at a reactor's pressure can be far slower, and a surface far faster. The rates aren't checked against measurements, and an error of 10 kJ/mol changes one 8-fold at 300 °C. The methods share their entropies, whose error can be tenfold too, and isn't in the spread.", "200 °C": {"log10_of_the_rate_per_s": {"ωB97M-V": -13.6, "PBE0-D3(BJ)": -12.0, "r²SCAN-D4": -11.0, "ωB97M(2)": -14.4, "CCSD(T)": -15.7}, "spread_across_methods_in_powers_of_ten": 4.7, "in_ωB97M-V": {"set_by": "the products' parting", "ΔH_kJ_per_mol": 292, "log10_of_the_prefactor_of_exp(−ΔH/RT)_per_s": 18.7}}, "300 °C": {"log10_of_the_rate_per_s": {"ωB97M-V": -8.0, "PBE0-D3(BJ)": -6.6, "r²SCAN-D4": -5.9, "ωB97M(2)": -8.7, "CCSD(T)": -9.7}, "spread_across_methods_in_powers_of_ten": 3.9, "in_ωB97M-V": {"set_by": "the products' parting", "ΔH_kJ_per_mol": 292, "log10_of_the_prefactor_of_exp(−ΔH/RT)_per_s": 18.6}}, "400 °C": {"log10_of_the_rate_per_s": {"ωB97M-V": -4.0, "PBE0-D3(BJ)": -2.9, "r²SCAN-D4": -2.2, "ωB97M(2)": -4.6, "CCSD(T)": -5.5}, "spread_across_methods_in_powers_of_ten": 3.3, "in_ωB97M-V": {"set_by": "the products' parting", "ΔH_kJ_per_mol": 292, "log10_of_the_prefactor_of_exp(−ΔH/RT)_per_s": 18.6}}}, "species": [{"species": "ZnH(iBu)", "name": "hydrido(isobutyl)zinc", "formula": "C4H10Zn", "spin": "singlet", "starts_relaxed": {"by the learned potential": 32, "by DFT, until clearly higher": 2}, "in_PBE0-D3(BJ)": {"bonds_to_the_centre": [{"ligand": "H", "count": 1, "distances_Å": {"Zn–H": 1.53}, "bond_order": 0.54, "relaxed_force_constant_N_per_m": 216, "ligand's_intrinsic_charge_e": -0.52}, {"ligand": "iBu", "count": 1, "distances_Å": {"Zn–C": 1.944}, "bond_order": 0.5, "relaxed_force_constant_N_per_m": 214, "ligand's_intrinsic_charge_e": -0.56}], "angles_degrees": {"C–Zn–H": [179]}, "centre's_charge_e": {"intrinsic": 1.08, "Bader": 0.76}, "dipole_moment_D": 0.91, "highest_filled_level_eV": -7.07, "orbital_gap_eV": 6.64, "zero_point_energy_kJ_per_mol": 333.8, "entropy_at_298_K_J_per_mol_K": 351, "strongest_harmonic_infrared_bands_[cm⁻¹,km/mol]": [[437, 63], [1922, 265], [3020, 57], [3092, 96], [3116, 58]], "atoms_Å": "Zn 0.000 0.000 0.000; H -1.075 -1.071 0.194; C -0.128 3.143 -1.132; C 0.925 2.782 -0.096; C 0.408 3.050 1.310; C 1.391 1.335 -0.253; H -1.035 2.544 -0.988; H 0.232 2.958 -2.147; H -0.417 4.194 -1.063; H 1.786 3.444 -0.259; H -0.486 2.449 1.515; H 0.134 4.099 1.444; H 1.156 2.797 2.064; H 2.197 1.121 0.458; H 1.823 1.187 -1.250"}}, {"species": "ZnH", "name": "zinc monohydride", "formula": "HZn", "spin": "doublet", "⟨S²⟩_in_ωB97M-V": 0.756, "starts_relaxed": {"by the learned potential": 8, "by DFT, until clearly higher": 1}, "in_PBE0-D3(BJ)": {"bonds_to_the_centre": [{"ligand": "H", "count": 1, "distances_Å": {"Zn–H": 1.599}, "bond_order": 0.59, "relaxed_force_constant_N_per_m": 145, "ligand's_intrinsic_charge_e": -0.54}], "centre's_charge_e": {"intrinsic": 0.54, "Bader": 0.32}, "centre's_intrinsic_spin_population": 0.54, "dipole_moment_D": 0.49, "highest_filled_level_eV": -5.47, "orbital_gap_eV": 3.16, "zero_point_energy_kJ_per_mol": 9.4, "entropy_at_298_K_J_per_mol_K": 204, "strongest_harmonic_infrared_bands_[cm⁻¹,km/mol]": [[1575, 178]], "atoms_Å": "Zn 0.000 0.000 0.000; H -1.233 0.413 0.929"}}, {"species": "iBu", "name": "isobutyl radical", "formula": "C4H9", "smiles": "[CH2]C(C)C", "spin": "doublet", "⟨S²⟩_in_ωB97M-V": 0.753}], "run_times": ["search over shapes, conformers and spins, with the learned potential OrbMol-v2, 3 runs (2 to 15 atoms): 16 to 51 s each on 4 vCPUs (AMD EPYC).", "PBE0-D3(BJ) relaxations and vibrations, in the DFT code, 3 runs (2 to 15 atoms): 15 to 252 s each on 4 vCPUs (AMD EPYC).", "single points in four functionals, with PBE0's charges and bond orders, in the DFT code, 3 runs (2 to 15 atoms): 15 to 158 s each on 4 vCPUs (AMD EPYC).", "CCSD(T) in a triple-zeta basis, and MP2 in a quadruple-zeta one, in the DFT code (15 atoms): 104 s on 16 vCPUs (AMD EPYC).", "CCSD(T) in a triple-zeta basis, and MP2 in a quadruple-zeta one, in the DFT code (2 atoms): 11 s on 4 vCPUs (AMD EPYC).", "CCSD(T) in a triple-zeta basis, and MP2 in a quadruple-zeta one, in the DFT code (13 atoms): 80 s on 8 vCPUs (AMD EPYC).", "PBE0-D3(BJ) single points of the two unrelaxed fragments, in the DFT code (2 atoms): 6 s on 4 vCPUs (AMD EPYC)."]}